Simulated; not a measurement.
{"formula": "ScMg2ZrAg2Au2", "space_group": "P-4m2", "property": "optical response and colour of a metal", "method": {"name": "r²SCAN", "program": "dft", "known_error": "In our tests on 21 metals, its reflectance near 633 nm missed the measured one by 4 percentage points in the median, but by 19 to 28 in copper, TiN and AuAl₂, and in an earlier test by 38 in VN."}, "notes": ["The spectrum is that of independent particles, without local fields or spin–orbit coupling. The free electrons' damping isn't calculated, but taken as 0.1 eV. The transitions between bands are smeared by 0.1 eV, and their lifetimes, which would smooth peaks and dips, are left out.", "A reflectance is a flat surface's at normal incidence, and the colour is that of its mirror reflection in daylight. They and ε are means over polarisations. The film is free-standing and has that mean ε, and the sunlight is AM1.5G. The sphere is far smaller than the wavelength, and a value for a range is a mean over photon energy.", "r²SCAN puts the filled d bands of Ag and Au too high, so any transitions from them begin too low, in a true metal by some tenths of an eV.", "The lowest plasmon is taken as the first energy at which ε₁ rises through zero with an ε₂ under 2, or under 5 if that zero is sharp. The strongest peak of energy loss can lie far higher. Over 8 eV ε₁ often grazes zero, so the plasmon can be many eV wide, and another zero could have counted. Its energy hasn't been tested against measurement."], "values": {"unscreened_plasma_energy_of_free_electrons_eV": 4.63, "least_unscreened_plasma_energy_over_polarisations_eV": 4.54, "polarisation_of_plasmon_and_onset": "none, as they are those of the mean ε", "lowest_plasmon_eV": 11.61, "interband_onset_eV": null, "reflectance_percent": {"450 nm": 41, "550 nm": 48, "633 nm": 52, "650 nm": 52}, "permittivity_at_633_nm": {"ε1": -3.2, "ε2": 12}, "interband_ε2": {"0.5 eV": 75, "0.75 eV": 46, "1 eV": 27, "1.25 eV": 19, "1.5 eV": 13, "2 eV": 12, "3 eV": 7.9, "5 eV": 8.0}, "plasmonic_quality_−ε1/ε2_at_633_nm": 0.27, "colour_CIELAB": {"L*": 75, "a*": 1, "b*": 8, "C*": 8}, "sunlight_absorbed_by_an_opaque_piece_percent": 40, "daylight_through_a_10_nm_film_percent": 39, "width_of_hyperbolic_range_eV": 0.0, "absorption_of_a_small_sphere_in_water_um2_per_um3": {"400 to 700 nm": 26, "700 to 1350 nm": 7.1}, "mean_interband_ε2_from_800_to_2500_nm": 33}, "structure": {"cell": {"a": 4.734, "c": 6.663}, "sites": [["Sc", "1a", 0, 0, 0], ["Mg", "1b", 0.5, 0.5, 0], ["Mg", "1d", 0, 0, 0.5], ["Zr", "1c", 0.5, 0.5, 0.5], ["Ag", "2g", 0, 0.5, 0.2483], ["Au", "2g", 0, 0.5, 0.745]], "relaxed_in": "r²SCAN", "starting_structure": "a calculated one from the Open Quantum Materials Database"}, "ground_state": {"method": "r²SCAN", "program": "dft", "energy_above_hull_meV_per_atom": 3, "magnetic_order": "none"}, "notes_on_the_results": {"notes": ["The free electrons' plasma energy is 4.63 eV (4.5 across c and 4.8 along c). The mean ε₁ first rises through zero at 2.93 eV, but with an ε₂ of 8.1 that is too damped to count as a plasmon. The lowest zero that is sharp, or has little loss, is the plasmon at 11.61 eV.", "Up to 8 eV, the mean ε₂ of the transitions between bands has a local peak of 10 at 4.1 eV. It is already over 1 at 0.3 eV, the lowest energy that is looked at, so no onset is given. A clear window, in which it stays under 1 just above the plasmon, is looked for only where the plasmon lies under 5 eV.", "At 633 nm, depending on the polarisation, it reflects 53% across c and 49% along c, a contrast of 4 points.", "Between 0.5 and 5 eV, a small sphere of it in water absorbs with its most prominent peak at 3.20 eV, where its cross-section for each volume is 37 μm² per μm³ and ε is 0.22 + 6.9i for the polarisation that absorbs most. By 5 eV that cross-section has risen further, to 52. The sphere's plasmon needs ε₁ near −3.5 and a small ε₂.", "From 2.92 eV to 3.16 eV, ε₁ is negative for one polarisation and positive for another. But to count as hyperbolic it has to be larger in size than ε₂ in both, and no such range is 0.05 eV wide. Within that stretch it comes nearest at 3.10 eV, where ε is 0.29 + 7.5i across c and −0.28 + 7.6i along c."]}, "run_times": {"this_property": ["r²SCAN single point with independent-particle optics (8 atoms, 392 k-points, 196-point k-mesh for the optics, 116 bands, k·p interpolation between the k-points): 66 s on 4 vCPUs (AMD EPYC)."]}}